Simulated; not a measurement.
{"film": "amorphous Ga₂O₃", "defect": "one added H", "method": "Plane-wave PAW DFT in VASP 6.6.1, with the potentials In_d, Ga_d_GW, Zn, O and H, at 450 eV, in a periodic amorphous cell of about 72 metal atoms, made self-consistent at the one k-point (¼, ¼, ¼). Each run begins with a rough one in PBEsol, which in a charged cell gives a BRMIX warning, as it starts from neutral atoms. Every run is a single point at a structure that r²SCAN relaxed in our DFT code, in a cell that a learned potential had quenched. A defect's structure is a minimum from a search about one site. It needn't be the lowest there, nor its charge the stable one. The cell has one defect for about 100 O, and a uniform background cancels any charge. Its O are matched to the perfect film's by the least movement, which also names any vacant site, and a distance from the defect is from the nearest of that site and its H. r²SCAN and LAK are meta-GGAs, and HSE06 is a screened hybrid. A shift is a core electron's binding energy, as XPS sees it, less its element's mean in the perfect cell. An initial-state shift has no hole, and is that of the depth of r²SCAN's 1s level, for the metals too. A shift with the hole comes from the cost in total energy of taking an electron from one atom's O 1s, In 3d, Ga 2p or Zn 2p shell and out of the cell, while the valence electrons relax, without spin, and the atoms and the other core electrons are held. That cost less the 1s level's depth is set against its mean over eight O, or two atoms of that metal, drawn at random from the perfect cell, and the difference is added to the initial-state shift. A defect's cell is aligned with the perfect one on the levels of the half of the atoms that lie furthest from the defect. The atoms described are any hydroxyl's O, the nearest metal to any H on metal and, where electrons are trapped, the nearby metal or pair of metals whose spheres gain most s electrons in r²SCAN. Beside an H, those must also match the metals that hold the electrons in our DFT code. If that leaves no O or no metal, the most changed one is added, which is that within 4 Å whose 1s level the defect moves most, up or down. In, Ga and Zn count as bonded to O within 2.65, 2.35 and 2.5 Å, and to H within 2.45, 2.2 and 2.25, and H to O within 1.3.", "film's_making": "The film is modelled by 8 cubic, periodic and stoichiometric cells of 180 atoms, with no surface and no hydrogen of their own. A learned potential cooled each from a melt, at 10 K/ps from 1,900 to 700 K, at no pressure. r²SCAN relaxed the cells to zero pressure, though a cube keeps a shear stress of about 1 GPa, and aged them: it put a vacancy (neutral, and +2) or a proton at each O, or a hydride beside each metal atom, relaxed, undid that and relaxed again, and kept any form that was over 0.04 eV lower with no O–O or metal–metal bond. A wider search can still find lower ones. A sputtered or ALD film isn't made so, and its structure may differ.", "known_errors": "An initial-state shift can have the wrong sign beside a defect: in our first 450 or so defects, r²SCAN's hole added 0.4 to 1.0 eV at a hydroxyl, and took 0.3 to 1.0 eV from a metal with trapped electrons, 0.2 ± 0.1 from a hydride's metal and 0.1 ± 0.2 from an O beside a vacancy. Beside a charged defect that was alone, with no free carriers, the shifts would be roughly 0.2 eV higher for each positive charge and lower for each negative one, which can be 100% of them, and that isn't added. The few drawn atoms leave the zero of the shifts with a hole unsure by about 0.04 eV, or 8% of a shift of 0.5 eV. In five defects' cells, a cutoff of 600 eV or four k-points moved r²SCAN's shifts by at most 0.01 eV, or 2% of their mean size. Between gases, such shifts were within about 5% of those of PySCF with all electrons, though each metal had only two or three gases. No larger cell was tried, and no second code has repeated a film.", "lab_check": "Against hydroxyls' measured O 1s shifts in eight crystalline hydroxides and oxyhydroxides, r²SCAN's were 14% (0.16 eV) off on average, mostly too small, which passes our bar of 25%. LAK's and HSE06's were 12% off. In amorphous InGaZnO₄, ZnGa₂O₄ and ZnAl₂O₄, seven separations of O 1s from a metal's line, less the same in that metal's own oxide, were 92% (0.23 eV) off in r²SCAN, which misses that bar, though the sources themselves scatter by 0.1 to 0.3 eV. The shifts of metal–metal bonds in GaSe and InSe had the right sign and were 33% too small, but are too few for a test. No shift at a vacancy or a hydride was checked.", "series": "XPS shifts: added H atoms in amorphous Ga₂O₃", "cell": {"name": "cell 1, site 108", "atoms_with_no_defect": "Ga72 O108", "side_Å": 12.95, "film's_density_g/cm³": 5.26}, "charge": "−1", "hydrogen_is": "H on metal", "atoms_within_4_Å_of_the_defect_or_described_below,_by_their_numbers_in_this_cell,_xyz_in_Å": "H 180: 0.00 0.00 0.00; Ga 28: -1.42 0.15 -0.52; O 99: 2.24 -0.82 0.05; O 169: 1.23 2.06 -0.08; O 91: -1.07 -1.30 -1.92; O 149: -0.89 -0.08 2.53; O 109: -1.77 2.00 0.32; O 108: -2.66 -0.76 0.70; Ga 33: -1.26 1.69 2.03; Ga 3: 1.33 1.79 -1.92; Ga 4: 2.73 0.93 0.75; O 84: 1.37 0.03 -2.73; O 148: -0.54 2.12 -2.15; Ga 66: 0.80 -0.33 3.23; Ga 9: 2.80 -0.70 -1.72; O 98: -3.04 0.45 -1.46; Ga 52: 2.21 -2.26 1.27; O 121: 2.34 0.42 2.54; Ga 51: -0.18 -0.74 -3.41; O 130: 0.35 2.49 2.49; O 112: 1.13 -2.07 2.84; O 171: 0.87 -3.52 0.66; O 78: 3.25 1.19 -1.30; Ga 55: -2.47 -1.50 2.33; Ga 26: -1.27 3.47 -0.88; Ga 34: -1.06 -3.11 -1.92; Ga 48: 1.28 3.38 1.18", "about_this_form": ["This form came from a search for H on metal, which usually isn't the lowest at this charge: in r²SCAN a hydroxyl beside a metal–metal bond is often lower."], "atoms": [{"line": "O 1s of atom 109", "is": "the most changed O within 4 Å", "neighbours_(and_how_many_O_each_metal_has)": "Ga at 1.81 Å (4 O), Ga at 1.96 Å (5 O), Ga at 2.07 Å (4 O)", "from_the_defect_Å": 2.69, "in_the_perfect_film": "Ga at 1.83 Å (4 O), Ga at 1.85 Å (4 O), Ga at 2.07 Å (5 O)", "moved_from_there_Å": 0.2, "initial-state_shift_in_r²SCAN_eV": -0.66, "of_which_the_change_from_the_perfect_film_eV": -0.86, "shift_with_the_hole_eV": {"r²SCAN": -0.79, "LAK": -0.79, "HSE06": -0.82}}, {"line": "Ga 2p of atom 28", "is": "the nearest metal to an H on metal", "neighbours": "O at 1.89, 1.96, 2.04 and 2.07 Å; H at 1.52 Å; nearest metal Ga at 2.86 Å", "from_the_defect_Å": 1.52, "in_the_perfect_film": "O at 1.83, 1.85, 1.85 and 1.90 Å; nearest metal Ga at 2.80 Å", "moved_from_there_Å": 0.18, "initial-state_shift_in_r²SCAN_eV": -0.72, "of_which_the_change_from_the_perfect_film_eV": -0.92, "shift_with_the_hole_eV": {"r²SCAN": -0.83, "LAK": -0.81, "HSE06": -0.91}}], "other_atoms_within_4_Å": {"columns": "the atom (and its neighbours), its distance from the defect in Å, its initial-state shift in r²SCAN, and the change in that from the perfect film, in eV", "rows": ["O 99 (Ga3) 2.39 -0.25 -0.12", "O 169 (Ga3) 2.40 -0.53 -0.20", "O 91 (Ga3) 2.55 -0.67 -0.79", "O 149 (Ga3) 2.69 -0.24 -0.12", "O 108 (Ga3) 2.86 -0.32 -0.35", "Ga 33 (4 O) 2.92 -0.05 -0.18", "Ga 3 (5 O) 2.94 -0.11 -0.08", "Ga 4 (6 O) 2.98 -0.46 0.06", "O 84 (Ga3) 3.05 0.27 -0.03", "O 148 (Ga3) 3.07 -0.13 -0.22", "Ga 66 (4 O) 3.34 -0.12 -0.02", "Ga 9 (4 O) 3.36 0.12 -0.07", "O 98 (Ga3) 3.40 -0.31 -0.30", "Ga 52 (5 O) 3.41 -0.21 0.03", "O 121 (Ga3) 3.48 -0.66 -0.03", "Ga 51 (4 O) 3.50 -0.29 -0.24", "O 130 (Ga3) 3.54 0.22 -0.07", "O 112 (Ga3) 3.69 0.03 0.03", "O 171 (Ga3) 3.69 -0.09 0.07", "O 78 (Ga4) 3.69 0.19 -0.01", "Ga 55 (5 O) 3.71 0.31 -0.11", "Ga 26 (5 O) 3.79 -0.06 -0.23", "Ga 34 (4 O, was 5 O) 3.80 -0.26 -0.16", "Ga 48 (5 O) 3.81 -0.06 -0.08"]}, "initial-state_shifts_in_r²SCAN_of_the_cell's_108_O": {"mean_change_from_the_perfect_film_of_the_14_within_4_Å_eV": -0.21, "greatest_eV": {"here": 0.76, "at_the_same_sites_in_the_perfect_film": 0.75}, "number_over_+0.8_eV": {"here": 0, "at_the_same_sites_in_the_perfect_film": 0}}, "rough_addition_to_the_shifts_beside_the_defect_if_it_were_alone,_with_no_background_or_free_carriers,_as_a_point_charge_in_the_film's_calculated_static_permittivity_eV": -0.23, "mean_seconds_for_one_hole_on_16_vCPUs,_with_the_last_two_starting_from_r²SCAN's_orbitals": {"the start in PBEsol": 360, "r²SCAN": 472, "LAK": 514, "HSE06": 3154}, "run_times": ["r²SCAN ground state, with core levels and field gradients, in VASP, 2 runs (180 to 181 atoms): 492 to 586 s each on 16 vCPUs (AMD EPYC, Intel Xeon).", "single points with a core hole in r²SCAN, then LAK, then HSE06, in VASP, 2 runs (181 atoms): 4,472 to 4,533 s each on 16 vCPUs (AMD EPYC).", "LAK ground state, with core levels and field gradients, in VASP (181 atoms): 684 s on 16 vCPUs (Intel Xeon).", "HSE06 ground state, with core levels and field gradients, in VASP (181 atoms): 4,350 s on 16 vCPUs (AMD EPYC)."]}